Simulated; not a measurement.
{"material": "amorphous In₃₅Sn₃₅Mg₃₀ oxide", "nominal_atomic_percent": {"In": 13.86, "Mg": 11.88, "O": 60.4, "Sn": 13.86}, "how_its_cells_were_made": "The learned potential PET-MAD-S 1.6 cooled 6 melts of about 101 atoms (starting temperature 3500 to 3900 K) at 77 to 260 K/ps, with its pressure corrected to DFT's, to 45% of their starting temperature, and then to 300 K in a few ps. VASP, in r²SCAN+rVV10 without spin, then relaxed each glass's atoms and volume at 0 K. Springs kept the hot anions from pairing. So fast a quench leaves more disorder than a real glass has, and the composition may really crystallise or unmix.", "cell": "Number 5 of 6. One cell's values scatter about the glass's.", "atoms_in_the_cell": {"In": 14, "Mg": 12, "O": 61, "Sn": 14}, "structure": {"method": "A learned potential's quench, last relaxed in r²SCAN+rVV10 by our DFT code.", "cubic_cell_side_angstrom": 10.804, "positions_angstrom": {"In": [[4.18, 10.25, 0.25], [7.05, 5.18, 3.22], [7.07, 7.95, 5.17], [4.45, 7.8, 1.98], [9.12, 4.63, 6.16], [8.65, 5.87, 9.03], [2.13, 0.74, 2.62], [1.86, 10.09, 8.62], [6.56, 8.21, 9.07], [1.18, 8.37, 1.23], [5.37, 10.78, 3.66], [5.92, 5.08, 10.76], [10.29, 1.5, 8.13], [1.38, 6.97, 7.25]], "Mg": [[8.58, 7.61, 1.13], [6.7, 3.5, 8.04], [10.68, 0.91, 0.53], [10.19, 2.77, 4.14], [4.15, 4.58, 2.46], [5.54, 2.36, 1.54], [9.62, 8.82, 6.42], [5.8, 5.79, 6.52], [4.81, 2.68, 5.11], [7.32, 2.39, 3.61], [1.96, 4.79, 5.14], [1.82, 8.66, 4.41]], "O": [[5.9, 0.78, 10.55], [1.47, 1.82, 0.93], [10.22, 8.12, 0.1], [5.31, 3.93, 6.6], [8.8, 1.36, 0.65], [2.89, 5.58, 6.74], [10.31, 2.82, 9.74], [2.86, 3.03, 5.97], [9.38, 2.46, 6.49], [4.82, 2.92, 8.97], [6.67, 1.04, 2.39], [0.3, 8.7, 7.8], [10.77, 4.69, 4.69], [10.44, 5.25, 7.84], [7.53, 3.99, 9.76], [8.56, 6.69, 2.92], [1.28, 6.9, 5.15], [6.06, 6.27, 4.66], [2.41, 4.49, 3.25], [8.19, 9.71, 5.16], [0.25, 10.4, 2.04], [10.61, 8.84, 4.39], [7.04, 1.59, 7.78], [8.56, 7.89, 8.21], [0.97, 1.34, 4.32], [8.33, 9.44, 2.1], [4.92, 8.25, 10.48], [7.33, 6.73, 10.49], [4.41, 3.7, 0.7], [2.59, 9.72, 5.79], [1.8, 4.36, 0.34], [10.19, 3.44, 2.12], [5.45, 3.44, 3.4], [2.67, 9.11, 2.68], [9.19, 10.59, 7.43], [3.68, 1.1, 4.13], [2.86, 6.86, 0.98], [9.05, 6.94, 5.71], [8.24, 3.89, 4.41], [6.4, 1.34, 5.07], [3.87, 1.16, 1.42], [0.47, 6.64, 2.39], [5.27, 9.12, 4.86], [1.29, 0.85, 7.38], [5.83, 7.68, 7.04], [5.46, 6.0, 1.91], [3.35, 0.72, 9.52], [1.57, 6.38, 9.26], [4.2, 0.63, 6.82], [2.14, 3.33, 8.88], [8.98, 1.19, 4.11], [2.36, 9.14, 10.46], [0.01, 10.77, 9.65], [7.87, 9.54, 10.19], [7.26, 3.77, 1.56], [5.58, 9.87, 8.26], [5.5, 9.57, 1.88], [3.11, 8.33, 8.01], [7.52, 5.18, 7.38], [9.87, 5.2, 10.74], [4.54, 5.66, 9.16]], "Sn": [[7.36, 10.75, 0.88], [9.56, 10.23, 3.44], [3.0, 2.52, 10.66], [0.9, 4.72, 2.03], [0.63, 4.58, 9.52], [8.88, 3.4, 0.42], [9.67, 9.17, 9.29], [3.63, 4.02, 7.7], [5.27, 1.0, 8.55], [8.02, 0.86, 6.13], [10.24, 6.7, 4.13], [2.41, 1.04, 5.76], [3.32, 7.19, 9.82], [4.42, 9.27, 6.69]]}}, "density": {"method": "The volume that VASP's r²SCAN+rVV10 gave after the learned potential's quench.", "known_error": "It was 4% from the measured density (root mean square) in 45 oxide glasses and dense films.", "g_per_cm3": 5.97}, "thermal_conductivity": {"method": "Calculated by the harmonic theory of Allen and Feldman, in r²SCAN+rVV10 without spin, by our plane-wave PAW DFT code. That relaxed the cell's atoms again at its volume, to 0.003 eV/Å, and found its force constants by perturbation theory, at 500 eV and Γ. They were interpolated to 4×4×4 wavevectors, with the long-ranged forces of the Born charges. A mode's diffusivity sums its couplings to the others by the heat flux, and we gave that sum's delta function a Gaussian's standard deviation of 1.1 meV, which is four spacings of the lower half of the modes. The modes have Bose–Einstein statistics, and the structure is frozen at every temperature. Anharmonicity, the long free paths of sound waves, any electrons' heat and a film's interfaces are left out.", "known_error": "It usually reads low, and it failed its check on films. For about 55 bulk oxide glasses at room temperature, it gave a median 0.8 of the measured value, and 0.65 to 1.1 for eight in ten. About a quarter of those were measured as diffusivities, which we multiplied by our own heat capacities. For 19 oxide and nitride films the median was 0.8 too, but that range was 0.5 to 1.6, and it predicted the changes between one laboratory's films no better than assuming none. In–Zn and In–Ga–Zn oxides read 0.45 to 0.75, and no oxide of Hf or Zr could be checked. Other temperatures are nearly unchecked, and the cold values can be much lower still, as Si₃N₄'s was at 100 K.", "at_300_k_w_per_m_k": 0.851, "along_x_y_and_z_at_300_k_w_per_m_k": [0.864, 0.819, 0.869], "by_temperature_w_per_m_k": {"100 K": 0.429, "150 K": 0.593, "200 K": 0.711, "250 K": 0.793, "300 K": 0.851, "400 K": 0.92, "500 K": 0.958, "600 K": 0.98}}, "dielectric_response": {"method": "Perturbation theory in r²SCAN+rVV10 by our DFT code, on a shifted 2×2×2 mesh, with the ions' part from the harmonic modes at Γ. One soft mode can dominate that part in a cell.", "known_error": "These weren't themselves checked against measurements. In 356 oxide cells both constants were a median 2% above those of a method in VASP, whose static constant erred by about 25% against measured oxides. That one was 1.6 to 1.8 times too high for five of nine films with much La or Zr, and only 0.4 to 0.6 of the four highest measured constants, those of Nb₂O₅, SrTa₂O₆, LaLuO₃ and a bismuth borate.", "electronic_dielectric_constant": 3.99, "static_dielectric_constant": 14.3, "mean_born_charges_e": {"In": 3.22, "Mg": 2.09, "O": -2.06, "Sn": 3.96}}, "notes_on_the_results": {"remarks": ["2 of the 6 melts showed Bragg peaks at first, and ended amorphous only when cooled again, faster."]}, "run_times": ["r²SCAN+rVV10 relaxation, perturbation theory with a field and Allen–Feldman sums in our DFT code (101 atoms): 657 s on 16 vCPUs (AMD EPYC)."]}